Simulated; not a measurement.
{"formula": "AgF", "space_group": "Pm-3m", "property": "surface energy and work function", "of": {"face": "(1 1 1)", "termination": "half a plane of F, with Ag at 0.86 Å beneath it as cut"}, "method": {"name": "r²SCAN on a slab", "program": "dft", "known_error": "In our r²SCAN tests, work functions were 0.2 eV too low on average and up to 0.7 (37 faces of 16 crystals), and five elements' mean surface energies within 21% of measurement; compounds' are untested."}, "notes": ["The surface stress is rough: in our test on one face of a metal, it went from 0.8 to 1.9 N/m with the mesh and the thickness.", "The cut leaves half of one plane on each side, and a face that ends in a whole plane can have very different values.", "The cut breaks 39.1 Ag–F (2.58 Å) and 19.6 Ag–Ag (2.98 Å) bonds per nm², for the two new faces together.", "The slab is bare and stoichiometric. A learned potential (PET-OMat) chose its cut and starting positions, from which r²SCAN relaxed it, with its middle held. A reconstruction may have been missed, and no other thickness was tried.", "The remaining notes are on the crystal's structure and ground state.", "r²SCAN puts Cu's and Ag's filled d levels too high, so such a compound's gap is typically 1 to 2 eV too narrow, and can close."], "caution": "Some of these results are doubtful; see the notes after them.", "structure": {"cell": {"a": 2.976}, "sites": [["Ag", "1a", 0, 0, 0], ["F", "1b", 0.5, 0.5, 0.5]], "relaxed_in": "r²SCAN", "starting_structure": "a calculated one from the Materials Cloud three-dimensional crystals database, as copied in the data set Massive Atomic Diversity", "slab": {"atoms": 36, "thickness_A": 15.5, "surface_cell": {"a": 4.21, "b": 7.29, "gamma": 90.0}}}, "values": {"surface_energy_J_per_m2": 0.5, "work_function_eV": null, "tensile_surface_stress_averaged_over_directions_N_per_m": 1.0, "outer_atoms_move_out_from_slab_middle_A": {"F": -0.27}}, "ground_state": {"method": "r²SCAN", "program": "dft", "energy_above_hull_meV_per_atom": 14, "magnetic_order": "none"}, "notes_on_the_results": {"notes": ["The crystal has next to no gap, but the slab has one of 0.27 eV, and its Fermi level is taken at the middle of that. So its levels are unreliable, and aren't given as values.", "Relaxing moves F atoms by up to 1.1 Å, so the values are of a face that has rearranged, and may no longer end as it was cut.", "Another cut of this face gives 0.52 J/m².", "The remaining notes are on the crystal's structure and ground state.", "The crystal lies 14 meV per atom above another structure of this formula, one from our own calculations in space group P6_3/mmc."]}, "run_times": {"this_property": ["The learned potential PET-OMat, first guess at the structure, which DFT may not use (2 atoms): 8 s on 4 vCPUs (AMD EPYC).", "The learned potential PET-OMat, screening and relaxations of candidate slabs, 3 runs (at most 112 atoms): from 38 s (1 face) to 2.8 min (7 faces) on 16 vCPUs (AMD EPYC), summing to 4.1 min.", "r²SCAN relaxation in a fixed cell, 4 runs (cell with vacuum): from 63 s (36 atoms, 45 k-points, 9 steps) to 3.6 min (48 atoms, 42 k-points, 8 steps) on 16 vCPUs (AMD EPYC), summing to 7.7 min.", "r²SCAN single point, 5 runs: from 27 s (4 atoms, 4,410 k-points) to 3.4 min (48 atoms, 90 k-points, cell with vacuum) on 16 vCPUs (AMD EPYC), summing to 7.5 min.", "r²SCAN single point, 2 runs (4 atoms): 9 s (3,718 k-points) and 35 s (3,952 k-points) on 4 vCPUs (AMD EPYC).", "r²SCAN single point with band energies, 4 runs (cell with vacuum): from 58 s (36 atoms, 104 k-points, bands at 26 k-points) to 4.2 min (48 atoms, 90 k-points, bands at 29 k-points) on 16 vCPUs (AMD EPYC), summing to 8.8 min.", "Together these used 7.5 vCPU-hours.", "These runs were for 4 cuts of its faces together."]}}